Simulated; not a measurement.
{"formula": "Cs2NaFeCl6", "space_group": "Fm-3m", "property": "relaxed structure and ground state", "method": {"name": "revPBE", "program": "dft", "in_general": "The crystal is relaxed with density functional theory in a plane-wave PAW code, using revPBE, a GGA functional, with spin. DFT starts from a learned potential's guess (PET-MAD or PET-OMat) where that lies near the starting structure, and from the starting structure too where the guess goes far. A few collinear magnetic orders are tried wherever a moment survives, and the relaxation keeps the starting symmetry unless such an order lowers it. All this is at 0 K, for perfectly ordered crystals, without zero-point energy, spin–orbit coupling, a Hubbard U or long-range dispersion forces."}, "values": {"volume_Å3_per_atom": 31.47, "density_g_per_cm3": 2.94, "formation_energy_eV_per_atom": -1.467, "band_gap_eV": 1.01, "least_direct_gap_eV": 1.01, "magnetic_order": "antiferromagnetic", "net_spin_moment_μB_per_formula_unit": 0.0, "largest_atomic_spin_moment_μB": 3.9}, "structure": {"cell": {"a": 10.798}, "sites": [["Cs", "8c", 0.25, 0.25, 0.25], ["Na", "4a", 0, 0, 0], ["Fe", "4b", 0.5, 0.5, 0.5], ["Cl", "24e", 0.2731, 0, 0]], "relaxed_in": "revPBE", "starting_structure": "a measured one from the Crystallography Open Database", "before_relaxation": {"space_group": "Fm-3m", "cell": {"a": 10.34}, "sites": [["Cs", "8c", 0.25, 0.25, 0.25], ["Na", "4a", 0, 0, 0], ["Fe", "4b", 0.5, 0.5, 0.5], ["Cl", "24e", 0.2696, 0, 0]]}}, "measured": ["Measured at 300 K: a = 10.340 Å (Wei et al., Journal of Materials Chemistry C, 2017; COD 7236989). The relaxed volume is 13.9% larger. In the measured cell, the relaxed fractional coordinates put every atom within 0.04 Å of its measured place."], "notes_on_the_results": {"notes": ["Relaxed Cs₂NaFeCl₆: space group Fm-3m, 10 atoms in the primitive cell, 31.47 Å³ per atom, 2.94 g/cm³", "Neighbours: Cs has 12 Cl at 3.83 Å [CsCl₁₂ cuboctahedron]. Na has 6 Cl at 2.95 Å [NaCl₆ octahedron]. Fe has 6 Cl at 2.45 Å [FeCl₆ octahedron]. Cl has 1 Fe at 2.45 Å, 1 Na at 2.95 Å and 4 Cs at 3.83 Å.", "Formation energy: −1.467 eV per atom, from bcc Cs (space group Im-3m), bcc Na (space group Im-3m), ferromagnetic bcc Fe (space group Im-3m) and Cl₂ molecules.", "Magnetism: antiferromagnetic, with no net moment. Spins are opposed in 2/3 of the Fe–Fe pairs at 7.64 Å and in none at 10.80 Å. The spins form alternating (100) layers, 5.4 Å apart. The moments within atomic spheres, whose radii are about 0.4 of each atom's shortest bond and so grow with it, are Fe ±3.90, Cl ±0.12 μB.", "This is the lowest state found from four collinear starts. On the structure relaxed from parallel spins, rougher runs with fewer k-points give the states these energies in meV per Fe, by the share of Fe–Fe pairs that are opposed: this order (2/3 at 7.64 Å), −6.1; half at 7.64 Å, −4.7; parallel, 0; no moments, +1673. With the full k-points, and relaxed only where that promised a gain, this state lies 6.1 meV per Fe below parallel spins. This order promised next to none, so its structure is the one to which the parallel start relaxed. In the list, the state at +1673 is a metal.", "Band gap (revPBE): 1.01 eV, direct. That is in the zone of the magnetic cell, which is twice as large as the crystal's primitive cell and folds its bands."]}, "run_times": {"this_calculation": ["revPBE single point, 8 runs: from 4 s (10 atoms, 4×4×4 k-mesh, light settings) to 30 s (20 atoms, 64 k-points, spin-polarised) on 4 vCPUs (AMD EPYC), summing to 88 s.", "revPBE relaxation (10 atoms, 4×4×4 k-mesh, spin-polarised, 5 steps): 14 s on 4 vCPUs (AMD EPYC).", "revPBE single point with band energies, 2 runs (20 atoms, 64 k-points, spin-polarised): 9 s (bands at 11 k-points) and 18 s (bands at 29 k-points) on 16 vCPUs.", "Together these used 14 vCPU-minutes."]}}